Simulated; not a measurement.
{"formula": "Ba3Sr2Ti5O15", "space_group": "C2/m", "property": "an insulator's quasiparticle gap, with spin–orbit coupling", "method": {"name": "G₀W₀ with spin–orbit coupling, starting from the crystal as relaxed in r²SCAN", "program": "dft", "run_in": "G₀W₀ with spin–orbit coupling", "as_run": ["G₀W₀ from r²SCAN, by the DFT code, on the structure that r²SCAN relaxed in the DFT code, with the screening's full dependence on frequency and without phonons. Each band edge is then moved as spin–orbit coupling moves it in r²SCAN."], "by_quantity": ["band gap, least direct gap: G₀W₀ from r²SCAN, plus r²SCAN's shift by spin–orbit coupling"], "in_general": "One step of many-body perturbation theory corrects the band edges, usually r²SCAN's. With elements beyond Ni, each then moves as spin–orbit coupling moves it in r²SCAN. Excitons and phonons are left out. On 23 heavy-atom crystals it missed measured gaps by 0.2 eV on average and 0.9 at worst, mostly too wide. Beyond those, CsF's was 0.8 too narrow. Those tests extrapolated the basis, where this calculation takes the DFT code's correction for it, and their errors needn't hold where compact d or f levels form a band edge. The DFT code calculates the quasiparticle levels, and r²SCAN's with and without the coupling. Our own scripts extrapolate the first in k-points, apply the DFT code's correction for the incomplete basis, interpolate them onto the crystal's denser bands, and add the coupling's effect.", "caveats": ["No parameter was fitted to measurement, but r²SCAN is G₀W₀'s usual start here because it came nearest to measured gaps in tests, which may have included this crystal.", "The real crystal has Ba and Sr at random. This is an ordered model of it, in a supercell of five formula units, which isn't cubic."]}, "notes": ["G₀W₀ from r²SCAN, by the DFT code, on the structure that r²SCAN relaxed in the DFT code, with the screening's full dependence on frequency and without phonons. Each band edge is then moved as spin–orbit coupling moves it in r²SCAN."], "caution": "Some of these results are doubtful; see the notes after them.", "structure": {"cell": {"a": 16.79, "b": 5.602, "c": 6.861, "beta": 105.8}, "sites": [["Ba", "2a", 0, 0, 0], ["Ba", "4i", 0.4002, 0, 0.6016], ["Sr", "4i", 0.1997, 0, 0.8006], ["Ti", "2c", 0, 0, 0.5], ["Ti", "4i", 0.2011, 0, 0.2999], ["Ti", "4i", 0.3978, 0, 0.0995], ["O", "2b", 0, 0.5, 0], ["O", "4f", 0.25, 0.25, 0.5], ["O", "4i", 0.1006, 0, 0.3996], ["O", "4i", 0.2994, 0, 0.1989], ["O", "8j", 0.0523, 0.2475, 0.7002], ["O", "8j", 0.1533, 0.2504, 0.0971]], "relaxed_in": "r²SCAN", "starting_structure": "a guess, made by putting Sr on some of the Ba sites of a supercell of BaTiO3"}, "values": {"band_gap_by_G₀W₀_plus_r²SCAN's_shift_by_spin–orbit_coupling_in_eV": 3.24, "least_direct_gap_by_G₀W₀_plus_r²SCAN's_shift_by_spin–orbit_coupling_in_eV": 3.37, "excess_of_the_least_direct_gap_over_the_band_gap_by_G₀W₀_plus_r²SCAN's_shift_by_spin–orbit_coupling_in_eV": 0.13}, "notes_on_the_results": {"notes": ["Band gap in G₀W₀, with spin–orbit coupling: 3.24 eV, indirect, from the zone-boundary point k = (1, 0, −0.5) to Γ. The least direct gap is 3.37 eV, at a point near k = (0.1, 0.06, 0.11). Here k is in the reciprocal axes of the conventional cell. Without the coupling the band gap is 3.26 eV. The steps and the error that follow are of that gap.", "In r²SCAN, G₀W₀'s two edge states lie 2.20 eV apart. With bare exact exchange in place of r²SCAN's exchange and correlation they would lie 14.3 eV apart, so screening takes back 11.1 eV. The quasiparticles' weights Z are 0.73 at the top and 0.74 at the bottom.", "Convergence: 20 k-points, with the screening and the empty bands cut off at 100 eV, give an unconverged 3.28 eV between the final edge states. Extrapolating the mesh, from 12 and 20 points, changes that by 0.00 eV. The DFT code's own correction for the incomplete basis, taken from two further runs on that finer mesh, one without it and one with it and with the program's own choice of bands and screening cutoff, changes those states' separation by −0.02 eV. The numerical error is about ±0.25 eV, mostly from the basis. That error's share from the basis isn't measured for this crystal, but is taken as 40% of the correction, and at least 0.25 eV.", "The compact d levels of Ti converge very slowly with the basis in GW, so where they form a band edge, the gap rests on the DFT code's correction for that basis, and may be off by a few tenths of an eV. But its accuracy isn't established for Ti, where the error may be larger."], "on_the_method": {"caveats": ["The compact d levels of Ti converge very slowly with the basis in GW, so where they form a band edge, the gap rests on the DFT code's correction for that basis, and may be off by a few tenths of an eV. But its accuracy isn't established for Ti, where the error may be larger.", "The numerical error is about ±0.25 eV, mostly from the basis. That error's share from the basis isn't measured for this crystal, but is taken as 40% of the correction, and at least 0.25 eV."], "uncertainty_of_the_calculation": {"band gap": "0.25 eV"}}}, "run_times": {"this_calculation": ["G₀W₀@r²SCAN quasiparticle energies with their ground state, 2 runs (25 atoms, 805 bands, 100 eV screening cutoff): 36 s (12 k-points) and 46 s (20 k-points) on 16 vCPUs.", "G₀W₀@r²SCAN quasiparticle energies without the basis correction, with their ground state (25 atoms, 20 k-points, 805 bands, 100 eV screening cutoff): 1.8 min on 16 vCPUs (Intel Xeon).", "G₀W₀@r²SCAN quasiparticle energies with the basis correction, with their ground state (25 atoms, 20 k-points, 554 bands, 100 eV screening cutoff): 1.9 min on 16 vCPUs (Intel Xeon).", "r²SCAN single point with band energies (25 atoms, 36 k-points, bands at 8 k-points): 12 s on 4 vCPUs (Intel Xeon).", "r²SCAN+SOC single point with band energies (25 atoms, 36 k-points, with a search for the band edges over many further k-points): 38 s on 16 vCPUs (Intel Xeon).", "Together these used 93 vCPU-minutes."]}}